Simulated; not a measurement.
{"formula": "KF4", "space_group": "P4/mbm", "property": "orbital make-up of the electronic states", "method": {"name": "r²SCAN, with Löwdin's projections of the states", "program": "our DFT code", "known_error": "In our tests on 61 crystals, our DFT code and VASP agreed within 0.05 eV on a centre and 1 point on a share nine times in ten, but another choice of orbitals often changes a share by 10 to 60% of itself, and typically moves a centre by 0.1 eV, or by 0.3 for an early metal's d and 0.7 for a metal's p."}, "notes": ["Our DFT code projects the states on free atoms' orbitals, made orthogonal by Löwdin's method, and our own script averages over energy, so counts and shares are approximate.", "A shell's centre is the mean energy of the middle 80% of its filled states, over all its element's atoms, and its marks are the means around their 10% and 90% points. Its count includes its share of the bonds, so a formally empty shell has one too.", "What a shell has below the lowest energy that is counted, as in the 2s bands of N, O and F, is left out, so its count can be short.", "Energies are from the valence-band top, and states are counted down to −12 eV, or −17 for K 3p. A shell may have gaps between its marks, so its centre is a mean and needn't be a level. Weight in a distant band can pull a mark far out, and the centre too.", "The shares of the highest filled and the lowest empty state are means over any states that are degenerate with them. Those within 0.3 eV can differ, since a flatter band nearby can outweigh that state.", "The rest of the states lies in shells that aren't named, such as most elements' outer s, or in no orbital, as between the atoms. Most metals' empty p shells aren't projected on, so their neighbours' counts and shares take in part of that weight.", "The remaining notes are on the crystal's structure and ground state.", "DFT overbinds the F₃⁻ ion. In our test of the free ion, F⁻ and F₂ bind by 1.03 eV in CCSD(T), but by 1.76 in r²SCAN and 1.24 in HSE06. So a crystal that holds it can seem more stable than it is, by about that difference for each ion. In our tests on three salts of Br₃⁻ and I₃⁻, which are measured from the solid halogens, r²SCAN and HSE06 differed by under 0.1 eV, against 0.6 to 0.7 for those of F₃⁻.", "The gap of a halide in r²SCAN is typically 25 to 35% too narrow, by our tests."], "structure": {"cell": {"a": 9.257, "c": 3.833}, "sites": [["K", "4g", 0.2254, 0.7254, 0], ["F", "4e", 0, 0, 0.1828], ["F", "4h", 0.3877, 0.8877, 0.5], ["F", "8j", 0.0157, 0.7452, 0.5]], "relaxed_in": "r²SCAN", "starting_structure": "a calculated one from the Alexandria database"}, "values": {"filled_shells": {"K 3p": {"electrons_per_atom": 6.0, "centre_eV": -9.91, "lower_mark_eV": -10.0, "upper_mark_eV": -9.8}, "F 2p": {"electrons_per_atom": 5.2, "centre_eV": -2.2, "lower_mark_eV": -5.6, "upper_mark_eV": -0.3}}, "shares_within_0.3_eV_of_the_valence_band_top_percent": {"F 2p": 100}, "shares_within_0.3_eV_of_the_conduction_band_bottom_percent": {"F 2p": 94, "the rest": 6}, "shares_of_the_highest_filled_state_percent": {"F 2p": 100}, "shares_of_the_lowest_empty_state_percent": {"F 2p": 94, "the rest": 6}}, "ground_state": {"method": "r²SCAN", "program": "our DFT code", "energy_above_hull_meV_per_atom": 75, "magnetic_order": "none"}, "notes_on_the_results": {"notes": ["The highest energy at which K 3p holds most of the states is −9.76 eV, and the next band begins 1.65 eV above that."]}, "run_times": {"this_property": ["Our DFT code, r²SCAN single point with density of states (20 atoms, 63 k-points, 540-point k-mesh for the density of states): 12 s on 16 vCPUs (Intel Xeon)."]}}